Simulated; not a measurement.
{"material": "amorphous Al₀.₈Ca₀.₂O₁.₄ on monolayer WSe₂", "family": "amorphous insulators on monolayer channels", "design": {"channel": "WSe2", "host": "Al", "guest": "Ca", "share": 0.2, "nitrogen": 0}, "what": "one cell of amorphous Al₀.₈Ca₀.₂O₁.₄", "formula": "Al40Ca10O70", "method": "Quenched from the melt with the learned potential PET-MAD, which also gave the vibrations, and relaxed with its cell in r²SCAN (our DFT code). The gap with vibrations is from one snapshot, so its difference from the gap at rest is noisy. A gap is at Γ. It passes over one filled level for every 20 anions, and up to as many empty ones that are spread over fewer than ten atoms. Our DFT code is version 0.2.0, and VASP is version 6.6.1, in our patched build r10. PET-MAD gives forces in two ways, as the gradient of its energy and by a quicker direct prediction, which needn't agree with it. This cell was quenched with the gradient, and the glasses in the method's own check against measurements with the direct forces. The optical permittivity is from r²SCAN in VASP.", "check_against_measurements": {"summary": "This method failed its check, against 20 barriers for holes by photoemission on MoS₂ and WS₂ of one or more layers. A change of insulator was 1.31 eV off (root mean square), where 0.5 was allowed and predicting no change gives 1.28. The values were 1.0 eV off, and the worst, one each of TiO₂ and ZnO, 2.5 eV. Three changes of channel on silica were 0.95 eV off, against 0.57. Six conduction edges by internal photoemission were from 0.4 eV too low to 1.4 eV too high. These figures are from before hydrogen was tethered to the anions in the melt. The channel's gap, which the barrier for electrons subtracts, is unchecked, as are the density, the permittivity and the bonds.", "properties": {}}, "caveats": ["By our own rule, a cell is partly crystallised if its cations' strongest Bragg peak is over half a perfect crystal's. Glassy ones have 0.15 to 0.4 of it, and some lie between.", "The hybrid's gaps of these glasses can miss those of real films by about 2 eV either way. Silica's is 9.9 eV against a measured 8.9 (Afanas'ev and Stesmans, 2000)."], "quench_ps": 14.1, "partly_crystallised": false, "density_g_cm3": 2.841, "optical_permittivity_zz": 2.685, "gap_ev": {"r2scan": 4.075, "hse06": 5.124, "dielectric_dependent_pbe0": 7.059, "dielectric_dependent_pbe0_with_vibrations": 6.739}, "cations": {"Al": {"anions_around": 4.15, "median_bond_angstrom": 1.779}, "Ca": {"anions_around": 6.0, "median_bond_angstrom": 2.448}}, "largest_force_left_ev_angstrom": 0.023, "structure_from_learned_potential": {"lattice_angstrom": [[11.486, 0.0, 0.0], [0.0, 11.486, 0.0], [0.0, 0.0, 11.486]], "sites_fractional": [["O", 0.5085, 0.8004, 0.5062], ["O", 0.1279, 0.4338, 0.595], ["Ca", 0.1373, 0.097, 0.5963], ["O", 0.4699, 0.2376, 0.6494], ["O", 0.2438, 0.8068, 0.9587], ["Al", 0.9312, 0.932, 0.4288], ["Al", 0.5257, 0.2748, 0.9638], ["O", 0.2682, 0.3468, 0.8136], ["O", 0.3705, 0.3179, 0.0103], ["Ca", 0.9975, 0.6618, 0.3318], ["O", 0.2315, 0.893, 0.7114], ["O", 0.8008, 0.0222, 0.3899], ["Al", 0.8363, 0.7261, 0.6179], ["O", 0.0675, 0.2446, 0.7393], ["Al", 0.1825, 0.1124, 0.1109], ["O", 0.1924, 0.9635, 0.1583], ["Al", 0.6644, 0.5265, 0.5616], ["O", 0.6147, 0.2182, 0.8414], ["O", 0.0555, 0.5483, 0.0974], ["Al", 0.97, 0.6651, 0.0622], ["Al", 0.76, 0.0189, 0.2397], ["Ca", 0.0861, 0.8641, 0.8593], ["Al", 0.5699, 0.9266, 0.0836], ["Al", 0.7648, 0.5178, 0.784], ["Al", 0.7447, 0.1334, 0.5087], ["O", 0.238, 0.4392, 0.1626], ["O", 0.8335, 0.6396, 0.1388], ["O", 0.8129, 0.1377, 0.1539], ["Al", 0.328, 0.6943, 0.9004], ["O", 0.3896, 0.21, 0.4211], ["Ca", 0.6726, 0.8982, 0.4843], ["O", 0.6927, 0.6768, 0.5913], ["O", 0.2664, 0.6983, 0.1652], ["Al", 0.7345, 0.7512, 0.1964], ["O", 0.4352, 0.1407, 0.9228], ["Al", 0.1715, 0.9373, 0.3235], ["Ca", 0.054, 0.3748, 0.1987], ["O", 0.1046, 0.6988, 0.73], ["O", 0.4679, 0.6751, 0.9523], ["O", 0.3197, 0.8756, 0.3396], ["Al", 0.5951, 0.295, 0.7075], ["Al", 0.4642, 0.141, 0.5334], ["Al", 0.2549, 0.195, 0.3545], ["Al", 0.9389, 0.1394, 0.07], ["O", 0.6415, 0.7185, 0.313], ["Al", 0.0495, 0.1487, 0.8536], ["O", 0.0275, 0.7732, 0.144], ["O", 0.27, 0.5582, 0.9552], ["O", 0.847, 0.8362, 0.7249], ["O", 0.9903, 0.0263, 0.7884], ["Al", 0.5529, 0.0647, 0.8548], ["O", 0.6478, 0.7907, 0.0809], ["Al", 0.3474, 0.4335, 0.9111], ["Al", 0.2816, 0.8439, 0.1049], ["Al", 0.2548, 0.7078, 0.3681], ["O", 0.2868, 0.1905, 0.1972], ["O", 0.6324, 0.9785, 0.9512], ["O", 0.5416, 0.5372, 0.4797], ["O", 0.4287, 0.8775, 0.1039], ["O", 0.9923, 0.9791, 0.5578], ["Al", 0.7394, 0.2756, 0.1654], ["Al", 0.8397, 0.3586, 0.3918], ["O", 0.0097, 0.967, 0.3009], ["Al", 0.3741, 0.8721, 0.4798], ["O", 0.7249, 0.2887, 0.3169], ["O", 0.6722, 0.6335, 0.841], ["O", 0.1874, 0.07, 0.4028], ["O", 0.6447, 0.4516, 0.6977], ["O", 0.2739, 0.1139, 0.7436], ["O", 0.955, 0.702, 0.9167], ["Al", 0.1367, 0.3795, 0.7329], ["O", 0.0472, 0.4651, 0.8333], ["O", 0.8411, 0.3854, 0.1396], ["O", 0.4526, 0.3662, 0.2513], ["Al", 0.2069, 0.5719, 0.1005], ["Al", 0.0031, 0.6125, 0.7968], ["O", 0.6114, 0.2625, 0.0878], ["O", 0.6287, 0.5376, 0.0738], ["Al", 0.7755, 0.5062, 0.0755], ["O", 0.8769, 0.2414, 0.4919], ["O", 0.6135, 0.0114, 0.2066], ["O", 0.8234, 0.8798, 0.205], ["O", 0.5024, 0.4332, 0.8911], ["Ca", 0.3766, 0.4489, 0.4011], ["Al", 0.3428, 0.3337, 0.1595], ["Al", 0.3004, 0.1949, 0.8678], ["O", 0.6999, 0.2451, 0.6108], ["Al", 0.8231, 0.3306, 0.6071], ["Al", 0.5311, 0.6752, 0.4145], ["Al", 0.5711, 0.5673, 0.9372], ["Al", 0.3497, 0.9878, 0.711], ["O", 0.9467, 0.2319, 0.9424], ["O", 0.8735, 0.7895, 0.4757], ["O", 0.2841, 0.7517, 0.5249], ["Ca", 0.7609, 0.8139, 0.9102], ["Al", 0.9273, 0.3713, 0.8748], ["O", 0.8258, 0.4788, 0.9295], ["O", 0.4006, 0.6472, 0.3414], ["Al", 0.8959, 0.9746, 0.6769], ["O", 0.3831, 0.0053, 0.5585], ["O", 0.8771, 0.6019, 0.7067], ["O", 0.9703, 0.4401, 0.3681], ["O", 0.9689, 0.9939, 0.0359], ["O", 0.8499, 0.3761, 0.7456], ["Al", 0.1106, 0.4415, 0.4459], ["Ca", 0.5317, 0.7436, 0.7122], ["O", 0.7857, 0.4489, 0.5089], ["O", 0.7674, 0.0246, 0.6164], ["O", 0.4908, 0.957, 0.7619], ["Al", 0.9762, 0.9098, 0.1637], ["O", 0.5962, 0.0967, 0.4648], ["O", 0.1726, 0.5705, 0.3882], ["Al", 0.2338, 0.7463, 0.6671], ["Ca", 0.4821, 0.6812, 0.1572], ["Ca", 0.5351, 0.1917, 0.2854], ["O", 0.1831, 0.3263, 0.3772], ["O", 0.177, 0.1397, 0.9535], ["O", 0.0559, 0.1861, 0.1527], ["O", 0.1231, 0.7947, 0.3645], ["O", 0.3488, 0.6857, 0.7502]]}, "structure_after_r2scan": {"lattice_angstrom": [[11.749, -0.072, 0.029], [-0.072, 11.193, 0.024], [0.029, 0.024, 11.558]], "sites_fractional": [["O", 0.508, 0.7988, 0.5001], ["O", 0.1398, 0.4353, 0.5961], ["Ca", 0.1401, 0.0952, 0.5983], ["O", 0.4719, 0.2459, 0.6405], ["O", 0.2501, 0.8154, 0.9591], ["Al", 0.9293, 0.9395, 0.4307], ["Al", 0.5228, 0.2795, 0.9674], ["O", 0.2679, 0.3496, 0.82], ["O", 0.3787, 0.3292, 0.0183], ["Ca", 0.9986, 0.6631, 0.3407], ["O", 0.2276, 0.8966, 0.704], ["O", 0.7995, 0.0229, 0.3899], ["Al", 0.8384, 0.7288, 0.6198], ["O", 0.0739, 0.2432, 0.7395], ["Al", 0.1806, 0.1145, 0.1099], ["O", 0.1937, 0.964, 0.1598], ["Al", 0.6644, 0.5303, 0.5611], ["O", 0.6051, 0.2189, 0.8436], ["O", 0.0564, 0.5453, 0.0891], ["Al", 0.9691, 0.6632, 0.0625], ["Al", 0.7583, 0.0192, 0.242], ["Ca", 0.0911, 0.8647, 0.8579], ["Al", 0.5701, 0.9268, 0.0864], ["Al", 0.7675, 0.519, 0.7826], ["Al", 0.7396, 0.1264, 0.5139], ["O", 0.2327, 0.4388, 0.1614], ["O", 0.8301, 0.6389, 0.1309], ["O", 0.8142, 0.1363, 0.1528], ["Al", 0.333, 0.7024, 0.8994], ["O", 0.3914, 0.2081, 0.418], ["Ca", 0.6776, 0.8809, 0.4732], ["O", 0.6958, 0.6837, 0.591], ["O", 0.2641, 0.6997, 0.166], ["Al", 0.7319, 0.7461, 0.1942], ["O", 0.4279, 0.1428, 0.927], ["Al", 0.1707, 0.9353, 0.3227], ["Ca", 0.0534, 0.3765, 0.2016], ["O", 0.1085, 0.6964, 0.7295], ["O", 0.4711, 0.6799, 0.9468], ["O", 0.3189, 0.8735, 0.337], ["Al", 0.5926, 0.2952, 0.7092], ["Al", 0.4669, 0.1413, 0.5303], ["Al", 0.258, 0.1912, 0.3549], ["Al", 0.9384, 0.1384, 0.0697], ["O", 0.6401, 0.7129, 0.3121], ["Al", 0.0497, 0.149, 0.8545], ["O", 0.0215, 0.7671, 0.155], ["O", 0.274, 0.5639, 0.9564], ["O", 0.8551, 0.8341, 0.7307], ["O", 0.9888, 0.0249, 0.7903], ["Al", 0.5432, 0.0651, 0.8599], ["O", 0.6466, 0.7897, 0.082], ["Al", 0.351, 0.4383, 0.9124], ["Al", 0.2856, 0.8476, 0.1064], ["Al", 0.2553, 0.7051, 0.3635], ["O", 0.2831, 0.1918, 0.1976], ["O", 0.6258, 0.9797, 0.9521], ["O", 0.5411, 0.5356, 0.4846], ["O", 0.4311, 0.8768, 0.1072], ["O", 0.9879, 0.9895, 0.5584], ["Al", 0.7398, 0.275, 0.1619], ["Al", 0.8385, 0.3563, 0.3943], ["O", 0.009, 0.966, 0.3029], ["Al", 0.3755, 0.8695, 0.4752], ["O", 0.7269, 0.2922, 0.3124], ["O", 0.6765, 0.638, 0.8385], ["O", 0.1888, 0.0658, 0.4061], ["O", 0.6509, 0.4517, 0.6967], ["O", 0.2791, 0.118, 0.7392], ["O", 0.9609, 0.7049, 0.9175], ["Al", 0.1406, 0.3823, 0.735], ["O", 0.0466, 0.4655, 0.8313], ["O", 0.8413, 0.3846, 0.1315], ["O", 0.4476, 0.3738, 0.2551], ["Al", 0.2039, 0.5733, 0.0972], ["Al", 0.0027, 0.6151, 0.7959], ["O", 0.6115, 0.2632, 0.0883], ["O", 0.6293, 0.5346, 0.0658], ["Al", 0.773, 0.5046, 0.0677], ["O", 0.8656, 0.2374, 0.4954], ["O", 0.6155, 0.0115, 0.2091], ["O", 0.8201, 0.8771, 0.209], ["O", 0.5018, 0.4367, 0.8843], ["Ca", 0.3754, 0.4422, 0.4138], ["Al", 0.3407, 0.339, 0.1637], ["Al", 0.2977, 0.1933, 0.8662], ["O", 0.6982, 0.2346, 0.6225], ["Al", 0.814, 0.3289, 0.6097], ["Al", 0.5264, 0.6707, 0.41], ["Al", 0.5733, 0.5717, 0.9316], ["Al", 0.3487, 0.9881, 0.7069], ["O", 0.9481, 0.2307, 0.9412], ["O", 0.8774, 0.7902, 0.4778], ["O", 0.2868, 0.7467, 0.5232], ["Ca", 0.7641, 0.8208, 0.9127], ["Al", 0.9274, 0.3719, 0.8727], ["O", 0.8271, 0.481, 0.9248], ["O", 0.3993, 0.6415, 0.339], ["Al", 0.8955, 0.976, 0.6779], ["O", 0.3867, 0.0032, 0.557], ["O", 0.8799, 0.6015, 0.7049], ["O", 0.9716, 0.4343, 0.3748], ["O", 0.9649, 0.9883, 0.0392], ["O", 0.8512, 0.3725, 0.745], ["Al", 0.1127, 0.4378, 0.4488], ["Ca", 0.5326, 0.7522, 0.7121], ["O", 0.7806, 0.4485, 0.5078], ["O", 0.765, 0.0093, 0.6139], ["O", 0.4831, 0.9571, 0.7649], ["Al", 0.9699, 0.9065, 0.169], ["O", 0.5964, 0.0973, 0.4634], ["O", 0.1717, 0.5667, 0.3843], ["Al", 0.2349, 0.7449, 0.6643], ["Ca", 0.4797, 0.6751, 0.1545], ["Ca", 0.5385, 0.1995, 0.2861], ["O", 0.1853, 0.3216, 0.3821], ["O", 0.1761, 0.1369, 0.9515], ["O", 0.0553, 0.186, 0.1486], ["O", 0.1264, 0.7924, 0.3684], ["O", 0.3501, 0.6934, 0.7495]]}, "run_times": ["r²SCAN and HSE06 on the channel in our DFT code, 2 runs (3 to 12 atoms): 24 to 45 s each on 16 vCPUs (AMD EPYC, Intel Xeon).", "melt and quench of the film with PET-MAD, 16 runs (156 atoms): 1,001 to 3,223 s each on 4 vCPUs (AMD EPYC, Intel Xeon).", "relaxation of the sheet on the film with PET-MAD and D3, 16 runs (192 atoms): 408 to 915 s each on 4 vCPUs (AMD EPYC, Intel Xeon).", "r²SCAN+rVV10 relaxation of the stack in our DFT code, 16 runs (192 atoms): 63 to 142 s each on 16 vCPUs (AMD EPYC, Intel Xeon).", "melt, quench and vibrations of the glass with PET-MAD, on its energy's gradient, 6 runs (120 atoms): 3,834 to 4,713 s each on 4 vCPUs (AMD EPYC, Intel Xeon).", "r²SCAN relaxation of the glass in our DFT code, 6 runs (120 atoms): 92 to 249 s each on 16 vCPUs (AMD EPYC, Intel Xeon).", "levels of the glass in our DFT code, once with HSE06 and twice with dielectric-dependent PBE0, 6 runs (120 atoms): 157 to 395 s each on 16 vCPUs (AMD EPYC, Intel Xeon)."]}